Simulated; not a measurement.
{"formula": "TlLaGeSe4", "space_group": "Pbca", "property": "point defect", "of": {"defect": "Zr on La's site"}, "method": {"name": "HSE06 supercell at one k-point, with the atoms held where r²SCAN+rVV10 left them after a search in PBEsol, and corrected for its size", "program": "VASP 6.6.1, with our DFT code for the band gap and the permittivities, and pydefect 0.10.1 for the correction"}, "notes": ["Charges from +1 to −1 were calculated, in a supercell of 112 atoms whose images lie 13.6 Å apart. There, at one mean-value k-point, away from Γ, VASP relaxed twelve defect structures with PBEsol, and then, with r²SCAN+rVV10, the best at each charge that the defect held. A relaxation stops, often at its first step in the second functional, once it is predicted to gain under 4 meV more in the first or 8 meV in the second, and that gain is counted. One that runs out of steps may have up to 50 meV left. The size correction (after Kumagai and Oba) uses a static permittivity taken as 14.4 to 19.1 by axis. In our DFT code's perturbation theory with r²SCAN a polar vibration is too near zero in frequency to fix the permittivity, and that vibration is taken as real and very soft.", "Where Zr has a partly filled d or f shell, its levels are less sure, since its structures and spins come from semilocal functionals, and a hybrid too can misplace such a shell.", "Only the nearest neighbours are listed, so longer bonds may be left out.", "The remaining notes are on the crystal's structure and ground state.", "The gap in r²SCAN+rVV10 is typically 20 to 30% too narrow, by our tests.", "With spin–orbit coupling a gap in r²SCAN+rVV10 is usually too narrow, so it needn't be nearer the real one than the gap without."], "caution": "Some of these results are doubtful; see the notes after them.", "values": {"host_band_gap_eV": 1.99, "stable_charges": [1, 0, -1], "transition_levels": [{"charges": "+1/0", "above_valence_band_eV": 1.52, "below_conduction_band_eV": 0.47}, {"charges": "0/-1", "above_valence_band_eV": 1.66, "below_conduction_band_eV": 0.33}]}, "structure": {"cell": {"a": 7.132, "b": 19.116, "c": 11.54}, "sites": [["Tl", "8c", 0.1695, 0.1969, 0.2476], ["La", "8c", 0.2277, 0.0664, 0.8935], ["Ge", "8c", 0.2158, 0.1134, 0.5564], ["Se", "8c", 0.0331, 0.685, 0.0015], ["Se", "8c", 0.0726, 0.5844, 0.4069], ["Se", "8c", 0.0932, 0.6605, 0.7031], ["Se", "8c", 0.1232, 0.0047, 0.6411]], "relaxed_in": "r²SCAN+rVV10", "starting_structure": "a measured one from the Crystallography Open Database"}, "ground_state": {"method": "r²SCAN+rVV10", "program": "our DFT code", "energy_above_hull_meV_per_atom": 0, "magnetic_order": "none"}, "notes_on_the_results": {"notes": ["VASP then ran HSE06 on four of the defect's structures and on the perfect cell, with the atoms held. Those are the states that were stable in r²SCAN or might become so, with any other spin that lay lowest in PBEsol but that neither of the two could hold, and the hybrid hasn't tested any other charge. The valence-band top is the perfect cell's highest level, moved by r²SCAN's step from its k-point to the true top, and the gap of 2.0 eV is HSE06's by our DFT code. These values leave out spin–orbit coupling, which narrows the ground state's gap by 0.13 eV.", "As the Fermi level rises through the gap, the defect's charge goes from +1 to 0, then −1. (+1/0) lies 1.52 eV above the valence-band top and 0.47 eV below the conduction-band bottom. (0/−1) lies 1.66 eV above the valence-band top and 0.33 eV below the conduction-band bottom.", "Counting from the valence-band top, the study from r²SCAN+rVV10's energies, in the same gap, has (+1/0) at 1.44 eV; (0/−1) at 1.55 eV.", "At a charge of +1, it has 7 Se at 2.79 to 2.92 Å and 1 Ge at 3.55 Å, where La had 8 Se at 3.08 to 3.34 Å and 1 Ge at 3.64 Å (of which 1 Se is now 3.66 Å away). At a charge of 0, with one unpaired electron and 73% of the atoms' spin on one Zr, it has 7 Se at 2.77 to 2.99 Å and 1 Ge at 3.53 Å, where La had 8 Se at 3.08 to 3.34 Å and 1 Ge at 3.64 Å (of which 1 Se is now 3.66 Å away). At a charge of −1, it has 7 Se at 2.54 to 3.05 Å and 1 Ge at 3.69 Å, where La had 8 Se at 3.08 to 3.34 Å and 1 Ge at 3.64 Å (of which 1 Se is now 3.78 Å away), and lies 0.3 Å off the site, and one Se atom has moved 0.9 Å off its site.", "The charge 0 is stable by only 0.07 eV, which is within this method's error, so it may not be stable at all.", "The remaining notes are on the crystal's structure and ground state.", "The ground state's band edges weren't searched for again with spin–orbit coupling, so its gap with that may be too wide."], "on_the_method": {"known_error": "Twenty donors' levels were 0.13 eV from measured ones on average, but the eight deeper than 0.1 eV were 0.3 off and the worst 1.2."}}, "run_times": {"this_property": ["Our DFT code, r²SCAN single point (56 atoms, 6 k-points): 1.7 min on 4 vCPUs (Intel Xeon).", "Our DFT code, r²SCAN single point (56 atoms, 30 k-points): 59 s on 16 vCPUs (Intel Xeon).", "Our DFT code, r²SCAN single point with band energies, 5 runs (56 atoms): from 33 s (6 k-points, bands at 23 k-points) to 1.8 min (6 k-points, bands at 42 k-points) on 16 vCPUs, summing to 4.8 min.", "Our DFT code, HSE06 single point with band energies (56 atoms, 4 k-points, bands at 3 k-points): 17 min on 32 vCPUs (Intel Xeon).", "Our DFT code, r²SCAN DFPT Γ-point phonons, permittivity and Born charges with their ground state (56 atoms, 12 k-points, further k-points of its own for the field's response): 16 min on 16 vCPUs (Intel Xeon).", "pydefect, finite-size charge corrections, 19 runs: 2 to 4 s each on 4 vCPUs, summing to 48 s.", "Its runs, timed or not, include those on the perfect crystal, and the semilocal search for the defect's structures."]}}